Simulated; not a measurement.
{"reaction": "Ag(NMe2) → AgH + MeN=CH2", "what": "β-Hydride elimination from NMe2 in (dimethylamido)silver, in the gas", "ligands": {"NMe2": "dimethylamido"}, "about": "Each species is calculated as one uncharged molecule in vacuum, in its lowest form found, whatever its form in a real solid, liquid or vapour. Molecules are chosen to fill series, and some have never been made.", "series": ["β-Hydride elimination from NMe2 in M(NMe2), in the gas", "β-Hydride elimination from X in AgX, in the gas"], "method": {"program": "The DFT code, in Gaussian basis sets, with all electrons and scalar relativity (X2C).", "structures": "Shapes, conformers and spins were searched with the learned potential OrbMol-v2. The lowest few of each spin were then relaxed in PBE0-D3(BJ), which also gave the harmonic vibrations. That used x2c-TZVPPall on C and H, and the energies' basis on other atoms.", "energies": "Single points on those structures, each with a search for lower electronic states, in x2c-TZVPPall (quadruple zeta from K on) with added diffuse functions, and with no counterpoise correction. Open shells are unrestricted, and so is a singlet where that lowers it. Each species has the spin that is lowest in ωB97M-V, which is the main method. ωB97M(2) is a double hybrid. Its second-order term can fail badly for a partly filled d shell, above all in the first row.", "CCSD(T)": "On restricted Hartree–Fock orbitals, in x2c-TZVPPall, plus MP2's change on going to x2c-QZVPPall with added diffuse functions. Hf to Hg instead have cc-pwCVTZ-PP and cc-pwCVQZ-PP, with core potentials. The valence is correlated, with any shells just under it, and the rest is frozen. It isn't extrapolated to a complete basis.", "thermal_terms": "An ideal gas at 1 bar, of rigid rotors with PBE0-D3(BJ)'s unscaled harmonic vibrations. The entropy of modes under about 100 cm⁻¹ is damped by Grimme's formula. Only one conformer counts, so entropies and free energies of floppy molecules are rough. All the methods share these terms, and the spin–orbit shift.", "charges_and_bond_orders": "Intrinsic charges and spin populations come from the DFT code's own form of intrinsic atomic orbitals, and bond orders are Wiberg–Mayer indices in similar orbitals.", "spin_orbit_coupling": "Its shift is that of self-consistent two-component PBE0, in a triple-zeta basis with spin–orbit core potentials on heavy atoms. A light degenerate radical has its first-order lowering instead, and a free F, Cl or Br atom has its hydride's shift plus that lowering (an atom's from the DFT code's built-in PBE atom)."}, "check_against_measurements": "This kind of step is unchecked, as the check had no such case. On 16 measured enthalpies of reductive elimination (of H2, CH4, SiH4 or a halogen, mostly from groups 13 and 14), ωB97M-V is off by a mean of 11 kJ/mol (3.7%), and passes the marks that were set beforehand.", "check_of_the_search": "Of 139 random reactions that were searched again, with 2.5 times the effort and other random starts, 0 of 263 species and 2 of 32 saddles came out over 4 kJ/mol lower. The largest fall in a barrier was 41 kJ/mol (13%). The reaction enthalpies moved by a mean of 0.1 kJ/mol (0.04%). That leaves out 1 whose repeat hadn't ended.", "products_less_reactants": {"enthalpy_at_298_K_kJ_per_mol": {"ωB97M-V": 28.1, "PBE0-D3(BJ)": 42.9, "r²SCAN-D4": 43.1, "ωB97M(2)": 36.2, "CCSD(T)": 35.9}, "agreement": "The 5 values agree on its sign. They span 15 kJ/mol, or 53% of ωB97M-V's.", "its_parts_kJ_per_mol": {"ωB97M-V electronic energy": 45.0, "spin–orbit shift": 0.2, "PBE0-D3(BJ) zero-point energy": -21.1, "heating to 298 K": 4.0}, "PBE0-D3(BJ)_entropy_at_298_K_J_per_mol_K": 142, "ωB97M-V_Gibbs_energy_at_1_bar_kJ_per_mol": {"298 K": -14, "500 K": -43, "700 K": -72}, "D3(BJ)_dispersion's_part_of_PBE0's_value_kJ_per_mol": 7.9}, "barrier": {"path": "One step, in the reactant's spin, in which a hydrogen moves from the ligand's β carbon to the centre, through a four-membered ring. No other mechanism was searched, and one may be faster.", "search": "It's the lowest found in 16 tries with the learned potential OrbMol-v2, refined in PBE0-D3(BJ). It was followed downhill to both sides in PBE0-D3(BJ) too.", "check_against_measurements": "This reaction counts as unchecked, as the check had too few cases like it. A check on 9 measured activation energies (of β-hydride elimination from alkyls of B, Al and Ga, and of the decay of SiH4, Si2H6 and GeH4) missed its marks, as only 5 gave a saddle in PBE0. With ωB97M-V added for such saddles, 9 of the same cases give one, and ωB97M-V is off by a mean of 10 kJ/mol (6.3%), and most on Si2H6, whose saddle lies under its products. Its changes between like molecules are 83% off, and too few are clear for a verdict.", "from_the_separate_reactants_to_the_saddle_without_tunnelling": {"enthalpy_at_298_K_kJ_per_mol": {"ωB97M-V": 138.6, "PBE0-D3(BJ)": 147.0, "r²SCAN-D4": 145.1, "ωB97M(2)": 147.6, "CCSD(T)": 152.9}, "agreement": "The 5 values agree on its sign. They span 14 kJ/mol, or 10% of ωB97M-V's.", "its_parts_kJ_per_mol": {"ωB97M-V electronic energy": 157.1, "spin–orbit shift": -0.3, "PBE0-D3(BJ) zero-point energy": -18.5, "heating to 298 K": 0.2}, "PBE0-D3(BJ)_entropy_at_298_K_J_per_mol_K": 8, "ωB97M-V_Gibbs_energy_at_1_bar_kJ_per_mol": {"298 K": 136, "500 K": 135, "700 K": 135}, "D3(BJ)_dispersion's_part_of_PBE0's_value_kJ_per_mol": -0.5}, "saddle_in_PBE0-D3(BJ)": {"imaginary_wavenumber_cm⁻¹": 957, "breaking": [{"bond": "C–H", "length_Å": 1.456, "order": 0.53}, {"bond": "Ag–N", "length_Å": 2.369, "order": 0.26}], "forming": [{"bond": "Ag–H", "length_Å": 1.853, "order": 0.27}], "moving_hydrogen's_intrinsic_charge_e": -0.2, "centre's_intrinsic_charge_e": 0.71, "atoms_Å": "Ag 0.000 0.000 0.000; C 0.616 2.329 -0.466; N 1.447 1.503 -1.121; C 2.711 1.331 -0.479; H -0.288 2.620 -0.999; H -0.053 1.724 0.677; H 1.026 3.160 0.131; H 2.620 0.738 0.465; H 3.188 2.282 -0.191; H 3.402 0.786 -1.124"}}, "rates": {"method": "Transition-state theory for this one path, with no tunnelling or recrossing. It's capped where the step or its reverse would outrun the collisions of hard spheres 5 Å across. It's the forward rate alone, in the high-pressure limit, so a small molecule at a reactor's pressure can be far slower, and a surface far faster. The rates aren't checked against measurements, and an error of 10 kJ/mol changes one 8-fold at 300 °C. The methods share their entropies, whose error can be tenfold too, and isn't in the spread.", "200 °C": {"log10_of_the_rate_per_s": {"ωB97M-V": -2.0, "PBE0-D3(BJ)": -2.9, "r²SCAN-D4": -2.7, "ωB97M(2)": -2.9, "CCSD(T)": -3.5}, "spread_across_methods_in_powers_of_ten": 1.6, "in_ωB97M-V": {"set_by": "the saddle", "ΔH_kJ_per_mol": 139, "log10_of_the_prefactor_of_exp(−ΔH/RT)_per_s": 13.3}}, "300 °C": {"log10_of_the_rate_per_s": {"ωB97M-V": 0.8, "PBE0-D3(BJ)": 0.0, "r²SCAN-D4": 0.2, "ωB97M(2)": 0.0, "CCSD(T)": -0.5}, "spread_across_methods_in_powers_of_ten": 1.3, "in_ωB97M-V": {"set_by": "the saddle", "ΔH_kJ_per_mol": 139, "log10_of_the_prefactor_of_exp(−ΔH/RT)_per_s": 13.4}}, "400 °C": {"log10_of_the_rate_per_s": {"ωB97M-V": 2.7, "PBE0-D3(BJ)": 2.0, "r²SCAN-D4": 2.2, "ωB97M(2)": 2.0, "CCSD(T)": 1.6}, "spread_across_methods_in_powers_of_ten": 1.1, "in_ωB97M-V": {"set_by": "the saddle", "ΔH_kJ_per_mol": 139, "log10_of_the_prefactor_of_exp(−ΔH/RT)_per_s": 13.4}}}, "species": [{"species": "Ag(NMe2)", "name": "(dimethylamido)silver", "formula": "C2H6AgN", "spin": "singlet", "spins_tried": ["singlet", "triplet"], "starts_relaxed": {"by the learned potential": 22, "by DFT, until clearly higher": 2}, "in_PBE0-D3(BJ)": {"bonds_to_the_centre": [{"ligand": "NMe2", "count": 1, "distances_Å": {"Ag–N": 2.063}, "bond_order": 0.77, "relaxed_force_constant_N_per_m": 167, "ligand's_intrinsic_charge_e": -0.43}], "centre's_charge_e": {"intrinsic": 0.43, "Bader": 0.38}, "dipole_moment_D": 2.73, "highest_filled_level_eV": -5.14, "orbital_gap_eV": 2.78, "zero_point_energy_kJ_per_mol": 210.8, "entropy_at_298_K_J_per_mol_K": 322, "strongest_harmonic_infrared_bands_[cm⁻¹,km/mol]": [[1142, 39], [1214, 45], [2927, 316], [2958, 130], [3094, 54]], "atoms_Å": "Ag 0.000 0.000 0.000; C -0.029 2.290 -1.881; N 0.626 1.022 -1.679; C 2.055 1.184 -1.779; H 0.222 2.667 -2.887; H -1.114 2.182 -1.834; H 0.266 3.083 -1.172; H 2.567 0.228 -1.653; H 2.492 1.903 -1.065; H 2.303 1.561 -2.786"}}, {"species": "AgH", "name": "silver monohydride", "formula": "HAg", "spin": "singlet", "spins_tried": ["singlet", "triplet"], "starts_relaxed": {"by the learned potential": 14, "by DFT, until clearly higher": 2}, "in_PBE0-D3(BJ)": {"bonds_to_the_centre": [{"ligand": "H", "count": 1, "distances_Å": {"Ag–H": 1.624}, "bond_order": 0.94, "relaxed_force_constant_N_per_m": 182, "ligand's_intrinsic_charge_e": -0.25}], "centre's_charge_e": {"intrinsic": 0.25, "Bader": 0.18}, "dipole_moment_D": 2.9, "highest_filled_level_eV": -6.82, "orbital_gap_eV": 4.75, "zero_point_energy_kJ_per_mol": 10.5, "entropy_at_298_K_J_per_mol_K": 205, "strongest_harmonic_infrared_bands_[cm⁻¹,km/mol]": [[1761, 68]], "atoms_Å": "Ag 0.000 0.000 0.000; H -0.021 0.575 1.519"}}, {"species": "MeN=CH2", "name": "N-methylmethanimine", "formula": "C2H5N", "smiles": "C=NC", "spin": "singlet"}], "run_times": ["search over shapes, conformers and spins, with the learned potential OrbMol-v2, 3 runs (2 to 10 atoms): 11 to 29 s each on 4 vCPUs (AMD EPYC).", "PBE0-D3(BJ) relaxations and vibrations, in the DFT code, 3 runs (2 to 10 atoms): 31 to 167 s each on 4 vCPUs (AMD EPYC).", "single points in four functionals, with PBE0's charges and bond orders, in the DFT code, 4 runs (2 to 10 atoms): 23 to 239 s each on 4 vCPUs (AMD EPYC).", "PBE0 single points without and with spin–orbit coupling, in the DFT code, 4 runs (2 to 10 atoms): 4 to 26 s each on 4 vCPUs (AMD EPYC).", "CCSD(T) in a triple-zeta basis, and MP2 in a quadruple-zeta one, in the DFT code, 2 runs (10 atoms): 32 to 38 s each on 16 vCPUs (AMD EPYC).", "CCSD(T) in a triple-zeta basis, and MP2 in a quadruple-zeta one, in the DFT code (2 atoms): 5 s on 4 vCPUs (AMD EPYC).", "CCSD(T) in a triple-zeta basis, and MP2 in a quadruple-zeta one, in the DFT code (8 atoms): 6 s on 8 vCPUs (AMD EPYC).", "search for the saddle point, with the learned potential OrbMol-v2 (10 atoms): 104 s on 4 vCPUs (AMD EPYC).", "PBE0-D3(BJ) saddle search and vibrations, in the DFT code (10 atoms): 287 s on 4 vCPUs (AMD EPYC)."]}